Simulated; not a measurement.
{"formula": "CaAcInBr6", "space_group": "P-31c", "property": "Bader charges", "method": {"name": "r²SCAN+rVV10, with Bader's analysis of the density", "program": "our DFT code", "known_error": "In our tests on over 100 crystals, our DFT code's and VASP's mean charges of an element differed by 0.01 e in the median, and by about 0.3 e at most, in perchlorates, where our DFT code's match a calculation with all the electrons."}, "notes": ["A Bader charge is not an oxidation state: in a salt it's usually smaller, and in an alloy it also counts how the atoms share the space.", "Our own script averages the atoms' charges, and gives any maximum of the density on a bond between two like atoms of a non-metal or metalloid to those atoms.", "The values leave out spin–orbit coupling.", "The remaining notes are on the crystal's structure and ground state.", "The gap of a halide in r²SCAN+rVV10 is typically 25 to 35% too narrow, by our tests."], "values": {"mean_charges_e": {"Ca": 1.56, "In": 0.78, "Ac": 2.17, "Br": -0.75}, "mean_basin_volumes_Å3": {"Ca": 13.7, "In": 32.3, "Ac": 25.8, "Br": 43.7}}, "structure": {"cell": {"a": 7.686, "c": 13.386}, "sites": [["Ca", "2c", "1/3", "2/3", 0.25], ["In", "2b", 0, 0, 0], ["Ac", "2d", "2/3", "1/3", 0.25], ["Br", "12i", 0.015, 0.3705, 0.1262]], "relaxed_in": "r²SCAN+rVV10", "starting_structure": "a calculated one from the Alexandria database"}, "ground_state": {"method": "r²SCAN+rVV10", "program": "our DFT code", "energy_above_hull_meV_per_atom": 93, "magnetic_order": "none"}, "notes_on_the_results": {"notes": ["The basins leave out 2% of the cell, where the density is under 0.001 electrons per bohr³."]}, "run_times": {"this_property": ["Our DFT code, r²SCAN+rVV10 single point with Bader charges (18 atoms, 75 k-points): 25 s on 16 vCPUs (Intel Xeon)."]}}